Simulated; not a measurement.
{"formula": "BiSiSe3", "space_group": "R-3", "property": "point defect", "of": {"defect": "interstitial H"}, "method": {"name": "DD-RSH-CAM supercell at one k-point, with the atoms held where r²SCAN+rVV10 left them after a search in PBEsol, and corrected for its size", "program": "VASP 6.6.1, with our DFT code for the band gap and the permittivities, our DFT code for the step to the valence-band top, and pydefect 0.10.1 for the correction", "known_error": "Hydrogen's levels were 0.13 eV from measured ones on average in eight semiconductors. Any check of this hybrid's levels against measurement, here or in the notes, used r²SCAN's step from the supercell's highest filled level to the valence-band top. None was repeated with the hybrid's own step, which is used here. That step is calculated in our DFT code, and is taken to be the same in VASP."}, "notes": ["Charges from +1 to −1 were calculated, in a supercell of 50 atoms whose images lie 10.4 Å apart. There, at one mean-value k-point, away from Γ, VASP relaxed 13 defect structures with PBEsol, and then, with r²SCAN+rVV10, the best at each charge that the defect held. A relaxation stops, often at its first step in the second functional, once it is predicted to gain under 4 meV more in the first or 8 meV in the second, and that gain is counted. One that runs out of steps may have up to 50 meV left. The size correction (after Kumagai and Oba) uses a static permittivity of 7 to 29 by axis.", "Only its likeliest places were calculated, so a lower one may have been missed. Only the nearest neighbours are listed, so longer bonds may be left out.", "The remaining notes are on the crystal's structure and ground state.", "The ground state's two gaps alone don't show whether spin–orbit coupling has inverted the bands.", "Without spin–orbit coupling, the gap in r²SCAN+rVV10 of a compound of Pb, Bi or Po can be far wider than the real one, as it is in PbTe and Bi₂Te₃.", "With spin–orbit coupling a gap in r²SCAN+rVV10 is usually too narrow, unless the bands are inverted, so it needn't be nearer the real one than the gap without."], "structure": {"cell": {"a": 6.797, "c": 20.546}, "sites": [["Bi", "6c", 0, 0, 0.1671], ["Si", "6c", 0, 0, 0.4442], ["Se", "18f", 0.0018, 0.3207, 0.5908]], "relaxed_in": "r²SCAN+rVV10", "starting_structure": "a guess, made by putting other elements into another crystal's structure, and relaxing or resizing it with learned potentials"}, "values": {"host_band_gap_eV": 1.39, "stable_charges": [1, -1], "transition_levels": [{"charges": "+1/-1", "above_valence_band_eV": 0.69, "below_conduction_band_eV": 0.7}]}, "ground_state": {"method": "r²SCAN+rVV10", "program": "our DFT code", "energy_above_hull_meV_per_atom": 0, "magnetic_order": "none"}, "notes_on_the_results": {"notes": ["VASP then ran DD-RSH-CAM on three of the defect's structures and on the perfect cell, with the atoms held. Those are the states that were stable in r²SCAN or might become so, and the hybrid hasn't tested any other charge. The valence-band top is the perfect cell's highest level, moved by DD-RSH-CAM's own step from its k-point to the true top, and the gap of 1.4 eV is DD-RSH-CAM's by our DFT code. These values leave out spin–orbit coupling, which narrows the ground state's gap by 0.52 eV. The step from the perfect cell's highest filled level to the valence-band top is 0.54 eV, by two DD-RSH-CAM runs in our DFT code on r²SCAN+rVV10's structures: the perfect supercell at its one k-point, and the crystal's own cell on a k-mesh. Having only one k-point shifts that level, usually downwards through the exact exchange, and counting the step from it cancels that error. DD-RSH-CAM's share of exact exchange falls from 100% at short range to 10% at long range, which is the inverse of the crystal's electronic permittivity, and is half way between at 0.4 Å.", "As the Fermi level rises through the gap, the defect's charge goes from +1 to −1. (+1/−1) lies 0.69 eV above the valence-band top and 0.70 eV below the conduction-band bottom. It takes more than one electron at once (negative U), and there the charge 0 lies 0.40 eV higher.", "Counting from the valence-band top, the study from r²SCAN+rVV10's energies, in HSE06's gap of 1.3 eV, has (+1/−1) at 0.54 eV. That puts (+1/−1) 0.76 eV below HSE06's conduction-band bottom.", "At a charge of +1, it has 1 Se at 1.59 Å. At a charge of −1, it has 1 Si at 1.48 Å."]}, "run_times": {"this_property": ["Our DFT code, r²SCAN DFPT permittivity and Born charges with their ground state (10 atoms, 98 k-points, further k-points of its own for the field's response): 57 s on 16 vCPUs (AMD EPYC).", "Our DFT code, RPA@r²SCAN dielectric matrix at one q-point with its ground state (10 atoms, 4 k-points, 1,143 empty bands, 150 eV screening cutoff): 22 s on 16 vCPUs (Intel Xeon).", "Our DFT code, DD-RSH-CAM single point (10 atoms, 4×4×4 k-mesh): 71 s on 16 vCPUs (Intel Xeon).", "Our DFT code, DD-RSH-CAM's screened stand-in single point with band energies (10 atoms, 4×4×4 k-mesh, bands at 1 k-point): 1.7 min on 16 vCPUs (Intel Xeon).", "Our DFT code, r²SCAN single point, 2 runs (10 atoms): 10 s (50 k-points) and 22 s (196 k-points) on 4 vCPUs (Intel Xeon).", "Our DFT code, r²SCAN single point with band energies, 2 runs (10 atoms, 50 k-points): 9 s (bands at 3 k-points) and 19 s (bands at 36 k-points) on 4 vCPUs.", "Our DFT code, HSE06 single point with band energies (10 atoms, 4×4×4 k-mesh, bands at 1 k-point): 2.0 min on 16 vCPUs (Intel Xeon).", "Our DFT code, r²SCAN single point with band energies (10 atoms, 81 k-points, bands at 4 k-points): 10 s on 4 vCPUs (Intel Xeon).", "Our DFT code, r²SCAN DFPT Γ-point phonons, permittivity and Born charges with their ground state (10 atoms, 98 k-points, further k-points of its own for the field's response): 97 s on 16 vCPUs (Intel Xeon).", "pydefect, finite-size charge corrections, 20 runs: 2 to 4 s each on 4 vCPUs, summing to 58 s.", "Our DFT code, DD-RSH-CAM single point of the perfect supercell for the step to the valence-band top (50 atoms, 1 k-point): 16 s on 16 vCPUs (Intel Xeon).", "Our DFT code, DD-RSH-CAM single point with band edges for the step to the valence-band top (10 atoms, 100 k-points): 24 s on 16 vCPUs (Intel Xeon).", "Its runs, timed or not, include those on the perfect crystal, and the semilocal search for the defect's structures."]}}